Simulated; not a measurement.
{"formula": "LaYSn6", "space_group": "P4/mmm", "property": "orbital make-up of the electronic states", "method": {"name": "r²SCAN, with Löwdin's projections of the states", "program": "our DFT code", "known_error": "In our tests on 61 crystals, our DFT code and VASP agreed within 0.05 eV on a centre and 1 point on a share nine times in ten, but another choice of orbitals often changes a share by 10 to 60% of itself, and typically moves a centre by 0.1 eV, or by 0.3 for an early metal's d and 0.7 for a metal's p."}, "notes": ["Our DFT code projects the states on free atoms' orbitals, made orthogonal by Löwdin's method, and our own script averages over energy, so counts and shares are approximate.", "A shell's centre is the mean energy of the middle 80% of its filled states, over all its element's atoms, and its marks are the means around their 10% and 90% points. Its count includes its share of the bonds, so a formally empty shell has one too.", "Energies are from the Fermi level, and states are counted down to −12 eV, or −17 for La 5d, Y 4d, Sn 5s and Sn 5p. A shell may have gaps between its marks, so its centre is a mean and needn't be a level. Weight in a distant band can pull a mark far out, and the centre too.", "Densities of states are of both spins, and are converged to about 5%, except beside narrow peaks and in dips. Those at the Fermi level are averaged over about 0.1 eV, so beside a steep edge they take in its tail.", "The rest of the states lies in shells that aren't named, such as most elements' outer s, or in no orbital, as between the atoms. Most metals' empty p shells aren't projected on, so their neighbours' counts and shares take in part of that weight.", "The d shells of La and Y are wide enough to take in part of the neighbours' states, so their weight in the filled states and at the Fermi level can be too high.", "The f shell of La is empty in the free atom, so its count is mixed in from other states, and its weight in the filled states and at the Fermi level depends much on the projection.", "These states are calculated without spin–orbit coupling, which would split Sn 5p.", "The remaining notes are on the crystal's structure and ground state.", "r²SCAN puts grey tin, the reference for Sn, about 0.1 eV per atom too far below white tin, the metal (against the real difference in Mehl et al., arXiv:2010.07168). So a metal's formation energy can be about 0.1 eV too high for each Sn atom, as our fit to measured intermetallics also finds, with a wide scatter. That changes its energy above the hull only where elemental Sn is a competing phase."], "values": {"filled_shells": {"La 5d": {"electrons_per_atom": 2.4, "centre_eV": -3.04, "lower_mark_eV": -7.6, "upper_mark_eV": -0.7}, "La 4f": {"electrons_per_atom": 0.2, "centre_eV": -1.21, "lower_mark_eV": -4.3, "upper_mark_eV": -0.1}, "Y 4d": {"electrons_per_atom": 2.2, "centre_eV": -2.89, "lower_mark_eV": -7.5, "upper_mark_eV": -0.6}, "Sn 5s": {"electrons_per_atom": 1.5, "centre_eV": -7.12, "lower_mark_eV": -9.8, "upper_mark_eV": -2.4}, "Sn 5p": {"electrons_per_atom": 2.5, "centre_eV": -3.04, "lower_mark_eV": -7.7, "upper_mark_eV": -0.7}}, "states_at_the_fermi_level_per_eV_per_atom": 0.62, "mean_states_per_eV_per_atom_in_ranges_from_the_fermi_level": {"−1.5 to 0 eV": 0.45, "−0.3 to 0 eV": 0.51, "0 to 0.3 eV": 0.53, "0 to 1.5 eV": 0.6}, "shares_at_the_fermi_level_percent": {"Sn 5p": 56, "Sn 5s": 13, "La 5d": 11, "Y 4d": 11, "La 4f": 5, "the rest": 5}, "states_at_the_fermi_level_per_eV_per_atom_of_its_element": {"La 5d": 0.54, "La 4f": 0.24, "Y 4d": 0.53, "Sn 5s": 0.1, "Sn 5p": 0.47}}, "structure": {"cell": {"a": 4.766, "c": 9.43}, "sites": [["La", "1a", 0, 0, 0], ["Y", "1b", 0, 0, 0.5], ["Sn", "1c", 0.5, 0.5, 0], ["Sn", "1d", 0.5, 0.5, 0.5], ["Sn", "4i", 0, 0.5, 0.2568]], "relaxed_in": "r²SCAN", "starting_structure": "a calculated one from the Alexandria database"}, "ground_state": {"method": "r²SCAN", "program": "our DFT code", "energy_above_hull_meV_per_atom": 38, "magnetic_order": "none"}, "notes_on_the_results": {"notes": ["Within 1.5 eV of the Fermi level the density of states, per eV and atom and averaged over about 0.1 eV, is highest (0.72) at +0.55 eV. Within 1.5 eV of the Fermi level it is lowest (0.26) at −0.65 eV."]}, "run_times": {"this_property": ["Our DFT code, r²SCAN single point with density of states (8 atoms, 256 k-points, 1,372-point k-mesh for the density of states): 11 s on 16 vCPUs (AMD EPYC)."]}}